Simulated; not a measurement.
{"formula": "KTl3Ce2Se6", "space_group": "C2/m", "property": "Bader charges", "method": {"name": "r²SCAN+rVV10, with Bader's analysis of the density", "program": "our DFT code", "known_error": "In our tests on over 100 crystals, our DFT code's and VASP's mean charges of an element differed by 0.01 e in the median, and by about 0.3 e at most, in perchlorates, where our DFT code's match a calculation with all the electrons."}, "notes": ["Sites are numbered by element in the order of the structure's list, and are given only where an element's atoms differ by 0.05 e or more.", "A Bader charge is not an oxidation state: in a salt it's usually smaller, and in an alloy it also counts how the atoms share the space.", "Our own script averages the atoms' charges, and gives any maximum of the density on a bond between two like atoms of a non-metal or metalloid to those atoms.", "The values leave out spin–orbit coupling.", "The remaining notes are on the crystal's structure and ground state.", "r²SCAN leaves the 4f electron of trivalent Ce at the Fermi level, which can make an insulator a metal. A partly filled 4f shell has several states in r²SCAN, and a calculation can end in one that is up to 0.1 eV per atom above the lowest.", "The ground state's two gaps alone don't show whether spin–orbit coupling has inverted the bands.", "With spin–orbit coupling a gap in r²SCAN+rVV10 is usually too narrow, unless the bands are inverted, so it needn't be nearer the real one than the gap without."], "caution": "The crystal's structure or ground state is in some doubt; see the notes after the results.", "values": {"mean_charges_e": {"K": 0.79, "Tl": 0.56, "Ce": 1.82, "Se": -1.02}, "charges_of_unlike_sites_e": {"Se1": -1.05, "Se2": -1.04, "Se3": -0.98}, "mean_basin_volumes_Å3": {"K": 20.6, "Tl": 31.7, "Ce": 20.1, "Se": 35.2}}, "structure": {"cell": {"a": 19.525, "b": 4.299, "c": 9.052, "beta": 105.04}, "sites": [["K", "2a", 0, 0, 0], ["Tl", "2c", 0, 0, 0.5], ["Tl", "4i", 0.3446, 0, 0.1736], ["Ce", "4i", 0.3309, 0, 0.6727], ["Se", "4i", 0.1775, 0, 0.1205], ["Se", "4i", 0.1762, 0, 0.5535], ["Se", "4i", 0.4731, 0, 0.7317]], "relaxed_in": "r²SCAN+rVV10", "starting_structure": "a calculated one from the Alexandria database"}, "ground_state": {"method": "r²SCAN+rVV10", "program": "our DFT code", "energy_above_hull_meV_per_atom": 55, "magnetic_order": "none"}, "notes_on_the_results": {"notes": ["The remaining notes are on the crystal's structure and ground state.", "In r²SCAN+rVV10, a gap as narrow as this crystal's is often half the real one, or less.", "Its Ce comes out tetravalent, with no moment, which is doubtful in a compound without N, O, F or Cl: in our tests Ce was trivalent in all 30 such compounds that had a gap and a measured structure, though most of their formulas ask for that. So the real crystal, if it exists, may have moments on Ce, and then a narrower gap or none, whatever the method's usual error."]}, "run_times": {"this_property": ["Our DFT code, r²SCAN+rVV10 single point with Bader charges (12 atoms, 108 k-points): 44 s on 16 vCPUs (Intel Xeon)."]}}